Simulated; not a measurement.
{"formula": "Rb2InBr3", "space_group": "C2/c", "property": "Bader charges", "method": {"name": "r²SCAN+rVV10, with Bader's analysis of the density", "program": "our DFT code", "known_error": "In our tests on over 100 crystals, our DFT code's and VASP's mean charges of an element differed by 0.01 e in the median, and by about 0.3 e at most, in perchlorates, where our DFT code's match a calculation with all the electrons."}, "notes": ["A Bader charge is not an oxidation state: in a salt it's usually smaller, and in an alloy it also counts how the atoms share the space.", "Our own script averages the atoms' charges, and gives any maximum of the density on a bond between two like atoms of a non-metal or metalloid to those atoms.", "The remaining notes are on the crystal's structure and ground state.", "The gap of a halide in r²SCAN+rVV10 is typically 25 to 35% too narrow, by our tests."], "caution": "The crystal's structure or ground state is in some doubt; see the notes after the results.", "structure": {"cell": {"a": 14.949, "b": 6.824, "c": 9.426, "beta": 108.25}, "sites": [["Rb", "8f", 0.1639, 0.0054, 0.0827], ["In", "4e", 0, 0.4599, 0.25], ["Br", "4e", 0, 0.8873, 0.25], ["Br", "8f", 0.1631, 0.4949, 0.5813]], "relaxed_in": "r²SCAN+rVV10", "starting_structure": "a calculated one from the Alexandria database"}, "values": {"mean_charges_e": {"Rb": 0.84, "In": 0.68, "Br": -0.79}, "mean_basin_volumes_Å3": {"Rb": 29.4, "In": 34.7, "Br": 44.6}}, "ground_state": {"method": "r²SCAN+rVV10", "program": "our DFT code", "energy_above_hull_meV_per_atom": 32, "magnetic_order": "none"}, "notes_on_the_results": {"notes": ["The remaining notes are on the crystal's structure and ground state.", "The crystal's relaxation moved far from the starting structure."]}, "run_times": {"this_property": ["Our DFT code, r²SCAN+rVV10 single point with Bader charges (12 atoms, 96 k-points): 18 s on 16 vCPUs (Intel Xeon)."]}}